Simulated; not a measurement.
{"material": "HfO2 with La on 6.25% of the cation sites and compensating vacancies on 1.56% of the O sites, stress-free", "series": ["Fluorite oxides with 2 La on cation sites and 1 anion vacancy, in a cell of 32 formula units, stress-free: the host changes", "HfO2 with 2 X on cation sites and 1 anion vacancy, in a cell of 32 formula units, stress-free: the element X changes", "HfO2 with 2n La on cation sites and n anion vacancies, in a cell of 32 formula units, stress-free: the number n changes", "HfO2 with 2 La on cation sites and 1 anion vacancy, in a cell of 32 formula units, stress-free: the dopants' arrangement changes"], "method": "Plane-wave PAW DFT in our DFT code, with static nuclei, in a neutral periodic cell of 32 formula units, Hf30La2O63. Structures were searched with the learned potential PET-MAD, which also proposed the steps, and relaxed on r²SCAN+rVV10's forces at the k-point (¼, ¼, ¼). Values in r²SCAN, PBEsol and LDA are each relaxed again in that functional, on its own lattice, and HSE06's are single points on the r²SCAN+rVV10 structures. Energies, gaps and charges are taken on four k-points that include Γ, after a search for lower electronic states, which also tries spin in the main method, and in the others if the gap is narrow. A gap is between the last filled and the first empty level there, a defect's included. The smooth cutoff is centred at 570 eV, or 510 eV in HSE06. The cell's edges are free and its angles held, but for the monoclinic phase's own. The polar phase's long axis is a, its polar and spacer layers alternate along b, and its polar axis is c. Space groups are those of the pure oxides. Each phase was tested for a plateau by relaxing its atoms further, towards 0.001 eV/Å, and then its cell if they moved, and any fall of over 0.5 meV per formula unit was kept. The cations are in one fixed quasi-random arrangement. VASP 6.6.1 repeated the r²SCAN+rVV10 points at (¼, ¼, ¼) and 600 eV. Coordinations are Hoppe's effective ones, with their weighted bond lengths. PET-MAD tried each compensating vacancy or guest anion on each site in turn, separately in each stress-free phase. The search for the tetragonal phase leans against forms in which Hf and Zr lose their eighth bond, and of two searches for a sevenfold phase, one that keeps it whole is preferred to one that half collapses. Two cells' levels are lined up by the mean electrostatic potential at their O atoms. There is no vibrational, surface or interface energy.", "known_errors": ["The checks against measurements give mean differences, for r²SCAN+rVV10 unless another method is named. Our marks were set beforehand. A value's is in brackets, and changes between compositions or stresses have to be within 50% of their size, with 80% going the right way.", "The polar phase's lattice constants, against measured ones of HfO2 with Ce, Y or Zr and of ZrO2: 0.6% off on 16 values (mark 1%). This met our marks.", "The HSE06 gap, against a film of Hf0.5Zr0.5O2: 6% too high on 1 value (mark 10%). This met our marks.", "The tetragonal phase's energy over the monoclinic's at 0 K, against the heats of that change in hot HfO2 and ZrO2: 28% too high on 2 values (mark 30%); the change is 98% off. This missed our marks.", "Whether the dopants with which one lab found a high remanent polarisation (Y, La, Sr, Ba, Nd, Sm and Er) favour polar over monoclinic HfO2, at 6.25%, more than those with a low one (Al, Ga, In, Mg, Co and Ni): 42 of 42 pairs go the right way. This met our marks. The order within either group wasn't tested.", "Which way HfO2's phases move with more Y, Sr, Ba, Mg or Ce, against experiment: 5 of 6 go the right way. This met our marks. The wrong one is Mg's.", "Other dopants weren't checked, nor the effects of vacancies or strain.", "VASP's r²SCAN+rVV10 differs by 6% on 23 energies (of 36 meV per formula unit on average).", "In undoped crystals, on 33 energies (of 47 meV per formula unit on average), the differences from the RPA are 6% for r²SCAN+rVV10, 33% for r²SCAN, 13% for PBEsol, 35% for LDA and 50% for HSE06.", "A doped cell's stress-free phases are searched twice, the second time harder. So a lower form may remain.", "Another quasi-random arrangement of the dopants changed 84 energies between phases by 24% on average, and 28 meV per formula unit at most."], "doubts": ["Some of these results are doubtful; see the notes after them."], "energy_over_the_polar_phase_meV_per_formula_unit": {"monoclinic (P2₁/c)": {"r²SCAN+rVV10": -16.8, "r²SCAN": -32.2, "PBEsol": -32.6, "LDA": -21.3, "HSE06": -39.8, "r²SCAN+rVV10 in VASP": -18.2, "methods_agree_on_the_sign": "yes"}, "antipolar orthorhombic (Pbca)": {"r²SCAN+rVV10": -11.0, "r²SCAN": -7.4, "PBEsol": -8.7, "LDA": -10.6, "HSE06": -5.5, "r²SCAN+rVV10 in VASP": -12.1, "methods_agree_on_the_sign": "yes"}, "tetragonal (P4₂/nmc)": {"r²SCAN+rVV10": 32.9, "r²SCAN": 33.5, "PBEsol": 27.5, "LDA": 21.4, "HSE06": 27.6, "r²SCAN+rVV10 in VASP": 32.9, "methods_agree_on_the_sign": "yes"}, "non-polar orthorhombic (Pbcn)": {"r²SCAN+rVV10": 76.9, "r²SCAN": 36.4, "PBEsol": 73.0, "HSE06": 17.3, "r²SCAN+rVV10 in VASP": 85.7, "methods_agree_on_the_sign": "yes among these, but there is no value in LDA"}}, "lowest_of_these": {"r²SCAN+rVV10": "monoclinic", "r²SCAN": "monoclinic", "PBEsol": "monoclinic", "LDA": "monoclinic", "HSE06": "monoclinic", "r²SCAN+rVV10 in VASP": "monoclinic"}, "r²SCAN+rVV10_over_the_polar_phase_in_two_other_quasi_random_arrangements_searched_once_meV_per_formula_unit": [{"monoclinic": -20.6, "antipolar": -25.5, "tetragonal": 26.2, "Pbcn": 57.0}, {"monoclinic": -20.0, "antipolar": -17.1, "tetragonal": 21.8, "Pbcn": 50.7}], "changes": {"from": "HfO2, stress-free", "the monoclinic (P2₁/c) phase's energy over the polar phase's, in meV per formula unit": {"r²SCAN+rVV10": 27.4, "r²SCAN": 29.5, "PBEsol": 28.2, "LDA": 28.3, "HSE06": 29.5, "methods_agree_on_the_sign": "yes"}, "the antipolar orthorhombic (Pbca) phase's energy over the polar phase's, in meV per formula unit": {"r²SCAN+rVV10": 8.8, "r²SCAN": 8.6, "PBEsol": 8.0, "LDA": 8.0, "HSE06": 7.9, "methods_agree_on_the_sign": "yes"}, "the tetragonal (P4₂/nmc) phase's energy over the polar phase's, in meV per formula unit": {"r²SCAN+rVV10": -48.4, "r²SCAN": -49.2, "PBEsol": -47.8, "LDA": -46.9, "HSE06": -49.6, "methods_agree_on_the_sign": "yes"}, "the non-polar orthorhombic (Pbcn) phase's energy over the polar phase's, in meV per formula unit": {"r²SCAN+rVV10": 11.0, "r²SCAN": 16.0, "PBEsol": 10.4, "HSE06": 21.4, "methods_agree_on_the_sign": "yes among these, but there is no value in LDA"}, "the polar phase's gap, in eV": {"r²SCAN+rVV10": -1.0, "r²SCAN": -0.95, "PBEsol": -0.87, "LDA": -0.89, "HSE06": -1.09, "methods_agree_on_the_sign": "yes"}, "the polar phase's last filled and first empty levels, in eV": {"HSE06": [0.03, -1.06]}}, "phases": {"polar orthorhombic (Pca2₁)": {"search": "PET-MAD relaxed 91 starts, of which 91 kept this phase, and r²SCAN+rVV10 refined 12.", "r²SCAN+rVV10": {"a_b_c_A": [5.263, 5.043, 5.09], "volume_per_cation_site_A3": 33.78, "by_element": {"La": {"coordination": 6.5, "bond_A": 2.388, "bader_charge_e": 2.14}, "Hf": {"coordination": 6.6, "bond_A": 2.13, "bader_charge_e": 2.73}, "O": {"coordination": 3.3, "bond_A": 2.134, "bader_charge_e": -1.36}}, "mean_anion_shifts_from_fluorite_A": {"tetragonal_along_a": 0.349, "polar_along_c": 0.277, "antipolar_along_c": 0.28}, "rms_shift_from_the_pure_phase_A": 0.13}, "r²SCAN": {"a_b_c_A": [5.281, 5.057, 5.106]}, "PBEsol": {"a_b_c_A": [5.259, 5.044, 5.088]}, "LDA": {"a_b_c_A": [5.211, 5.003, 5.043]}, "gap_eV": {"r²SCAN+rVV10": 3.98, "r²SCAN": 4.03, "PBEsol": 3.51, "LDA": 3.48, "HSE06": 5.05}, "lowest_sites_found": [{"what": "anion vacancy", "bonded_sites": ["Hf", "Hf", "La"], "nearest_dopant_A": 2.0}]}, "monoclinic (P2₁/c)": {"search": "PET-MAD relaxed 91 starts, of which 91 kept this phase, and r²SCAN+rVV10 refined 17.", "r²SCAN+rVV10": {"a_b_c_A": [5.268, 5.111, 5.227], "angles_deg": [90.0, 90.0, 98.7], "volume_per_cation_site_A3": 34.78, "by_element": {"La": {"coordination": 6.1, "bond_A": 2.356, "bader_charge_e": 2.13}, "Hf": {"coordination": 6.6, "bond_A": 2.127, "bader_charge_e": 2.72}, "O": {"coordination": 3.4, "bond_A": 2.133, "bader_charge_e": -1.36}}}, "r²SCAN": {"a_b_c_A": [5.31, 5.138, 5.225], "angles_deg": [90.0, 90.0, 98.9]}, "PBEsol": {"a_b_c_A": [5.286, 5.121, 5.217], "angles_deg": [90.0, 90.0, 99.1]}, "LDA": {"a_b_c_A": [5.224, 5.071, 5.182], "angles_deg": [90.0, 90.0, 99.0]}, "gap_eV": {"r²SCAN+rVV10": 4.09, "r²SCAN": 4.11, "PBEsol": 3.58, "LDA": 3.55, "HSE06": 5.14}, "last_filled_and_first_empty_levels'_shifts_from_the_polar_phase_eV": {"HSE06": [0.0, 0.09]}, "lowest_sites_found": [{"what": "anion vacancy", "bonded_sites": ["Hf", "Hf", "La"], "nearest_dopant_A": 2.1}]}, "antipolar orthorhombic (Pbca)": {"search": "PET-MAD relaxed 91 starts, of which 91 kept this phase, and r²SCAN+rVV10 refined 6.", "r²SCAN+rVV10": {"a_b_c_A": [5.25, 5.02, 5.093], "volume_per_cation_site_A3": 33.56, "by_element": {"La": {"coordination": 6.5, "bond_A": 2.384, "bader_charge_e": 2.13}, "Hf": {"coordination": 6.7, "bond_A": 2.133, "bader_charge_e": 2.73}, "O": {"coordination": 3.4, "bond_A": 2.137, "bader_charge_e": -1.36}}}, "r²SCAN": {"a_b_c_A": [5.261, 5.036, 5.109]}, "PBEsol": {"a_b_c_A": [5.247, 5.02, 5.091]}, "LDA": {"a_b_c_A": [5.204, 4.977, 5.045]}, "gap_eV": {"r²SCAN+rVV10": 4.09, "r²SCAN": 4.16, "PBEsol": 3.61, "LDA": 3.56, "HSE06": 5.16}, "last_filled_and_first_empty_levels'_shifts_from_the_polar_phase_eV": {"HSE06": [-0.03, 0.07]}, "lowest_sites_found": [{"what": "anion vacancy", "bonded_sites": ["Hf", "Hf", "La"], "nearest_dopant_A": 2.0}]}, "tetragonal (P4₂/nmc)": {"search": "PET-MAD relaxed 147 starts, of which 123 kept this phase, and r²SCAN+rVV10 refined 18.", "r²SCAN+rVV10": {"a_b_c_A": [5.151, 5.112, 5.117], "volume_per_cation_site_A3": 33.69, "by_element": {"La": {"coordination": 7.8, "bond_A": 2.44, "bader_charge_e": 2.15}, "Hf": {"coordination": 6.7, "bond_A": 2.135, "bader_charge_e": 2.73}, "O": {"coordination": 3.4, "bond_A": 2.145, "bader_charge_e": -1.37}}, "rms_shift_from_the_pure_phase_A": 0.32, "share_of_Hf_and_Zr_with_eight_bonds_of_those_that_vacancies_allow": 0.46}, "r²SCAN": {"a_b_c_A": [5.17, 5.126, 5.137]}, "PBEsol": {"a_b_c_A": [5.144, 5.108, 5.113]}, "LDA": {"a_b_c_A": [5.095, 5.065, 5.068]}, "gap_eV": {"r²SCAN+rVV10": 4.68, "r²SCAN": 4.72, "PBEsol": 4.19, "LDA": 4.16, "HSE06": 5.85}, "last_filled_and_first_empty_levels'_shifts_from_the_polar_phase_eV": {"HSE06": [-0.04, 0.75]}, "lowest_sites_found": [{"what": "anion vacancy", "bonded_sites": ["Hf", "Hf", "Hf", "Hf"], "nearest_dopant_A": 4.2}]}, "non-polar orthorhombic (Pbcn)": {"search": "PET-MAD relaxed 91 starts, of which 91 kept this phase, and r²SCAN+rVV10 refined 5.", "r²SCAN+rVV10": {"a_b_c_A": [5.665, 4.963, 5.22], "volume_per_cation_site_A3": 36.69, "by_element": {"La": {"coordination": 6.0, "bond_A": 2.38, "bader_charge_e": 2.16}, "Hf": {"coordination": 5.7, "bond_A": 2.08, "bader_charge_e": 2.73}, "O": {"coordination": 2.8, "bond_A": 2.085, "bader_charge_e": -1.37}}}, "r²SCAN": {"a_b_c_A": [5.727, 4.956, 5.248]}, "PBEsol": {"a_b_c_A": [5.671, 4.963, 5.216]}, "gap_eV": {"r²SCAN+rVV10": 3.86, "r²SCAN": 3.89, "PBEsol": 3.47, "HSE06": 4.91}, "last_filled_and_first_empty_levels'_shifts_from_the_polar_phase_eV": {"HSE06": [-0.21, -0.35]}, "lowest_sites_found": [{"what": "anion vacancy", "bonded_sites": ["Hf", "Hf", "La"], "nearest_dopant_A": 2.0}]}}, "r²SCAN+rVV10_structure_of_the_polar_phase": {"cell_A": [[10.527, 0.0, 0.0], [0.0, 10.087, 0.0], [0.0, 0.0, 10.18]], "fractional_positions": {"La": "0.0075 0.9994 0.0061; 0.2470 0.4910 0.2477", "Hf": "0.0157 0.0094 0.4990; 0.9787 0.2479 0.2549; 0.9800 0.2435 0.7518; 0.0126 0.5121 0.9999; 0.0164 0.5107 0.5027; 0.9867 0.7397 0.2523; 0.9820 0.7372 0.7449; 0.2359 0.0162 0.2576; 0.2328 0.0049 0.7444; 0.2614 0.2326 0.9812; 0.2643 0.2387 0.5074; 0.2326 0.5100 0.7504; 0.2677 0.7428 0.9977; 0.2661 0.7440 0.5002; 0.5161 0.0088 0.0017; 0.5180 0.0068 0.5033; 0.5024 0.2359 0.2593; 0.4848 0.2418 0.7522; 0.5140 0.5117 0.9944; 0.5138 0.5131 0.4963; 0.4850 0.7486 0.2487; 0.4829 0.7420 0.7486; 0.7395 0.0088 0.2500; 0.7328 0.0084 0.7510; 0.7627 0.2469 0.0011; 0.7671 0.2426 0.5036; 0.7318 0.5153 0.2508; 0.7304 0.5090 0.7462; 0.7652 0.7368 0.9948; 0.7660 0.7437 0.4998", "O": "0.1471 0.1651 0.1343; 0.1163 0.1518 0.3777; 0.1303 0.1437 0.6238; 0.1249 0.1538 0.8650; 0.0494 0.4150 0.1818; 0.1758 0.4060 0.4544; 0.0620 0.4148 0.6921; 0.1893 0.4160 0.9513; 0.1254 0.6623 0.1183; 0.1164 0.6470 0.3788; 0.1343 0.6444 0.6242; 0.1158 0.6403 0.8705; 0.0723 0.9165 0.2161; 0.1911 0.9205 0.4431; 0.0644 0.9087 0.6803; 0.1943 0.9040 0.9162; 0.3864 0.1404 0.1256; 0.3732 0.1109 0.3762; 0.3856 0.1075 0.6249; 0.3687 0.0983 0.8724; 0.4164 0.3532 0.4093; 0.3133 0.3362 0.6869; 0.4278 0.3428 0.9286; 0.3917 0.6222 0.1168; 0.3745 0.6201 0.3786; 0.3805 0.6029 0.6249; 0.3664 0.6067 0.8720; 0.3225 0.8578 0.1711; 0.4329 0.8481 0.4262; 0.3202 0.8396 0.6763; 0.4402 0.8399 0.9271; 0.6360 0.1445 0.1282; 0.6221 0.1427 0.3811; 0.6346 0.1452 0.6287; 0.6107 0.1449 0.8793; 0.5406 0.4118 0.1756; 0.6728 0.4053 0.4234; 0.5629 0.4080 0.6733; 0.6770 0.4099 0.9254; 0.6338 0.6438 0.1242; 0.6168 0.6478 0.3737; 0.6302 0.6442 0.6217; 0.6172 0.6460 0.8714; 0.5700 0.9155 0.1812; 0.6841 0.9095 0.4277; 0.5667 0.9095 0.6785; 0.6842 0.9132 0.9321; 0.8746 0.1225 0.1366; 0.8669 0.1061 0.3802; 0.8838 0.1060 0.6256; 0.8537 0.1187 0.8692; 0.8034 0.3479 0.1811; 0.9271 0.3447 0.4318; 0.8149 0.3426 0.6782; 0.9341 0.3387 0.9349; 0.8793 0.6090 0.1230; 0.8646 0.6070 0.3724; 0.8796 0.6049 0.6222; 0.8632 0.5927 0.8716; 0.8268 0.8497 0.1682; 0.9331 0.8385 0.4342; 0.8135 0.8403 0.6773; 0.9245 0.8193 0.9153"}}, "notes_on_the_results": {"doubts": ["The cell that is listed as tetragonal is so only on average. It has distorted with the cell's own period, and only 46% of the Hf and Zr that could have eight bonds keep them. An undistorted tetragonal phase would lie higher.", "In LDA, the Pbcn phase relaxed to a structure nearer to the polar phase. It ended 0.13 Å rms from the pure polar phase, with 0 atoms over 0.7 Å from its sites, and 7% of the way to another variant of it."]}, "run_times": ["one phase's search with PET-MAD, and its r²SCAN+rVV10 relaxations in our DFT code, 13 runs (95 atoms): 453 to 1,999 s each on 4 vCPUs (AMD EPYC).", "one phase's search with PET-MAD, and its r²SCAN+rVV10 relaxations in our DFT code, 5 runs (95 atoms): 618 to 1,743 s each on 8 vCPUs (AMD EPYC).", "tighter r²SCAN+rVV10 relaxations of the phases in our DFT code, 15 runs (95 atoms): 59 to 396 s each on 8 vCPUs (AMD EPYC, Intel Xeon).", "r²SCAN+rVV10 single points in our DFT code, with a search for lower electronic states and Bader charges (95 atoms): 696 s on 16 vCPUs (AMD EPYC).", "the phases, bands and saddle relaxed again in r²SCAN, in our DFT code, with steps from PET-MAD (95 atoms): 1,531 s on 8 vCPUs (AMD EPYC).", "tighter r²SCAN relaxations of the phases in our DFT code (95 atoms): 287 s on 8 vCPUs (AMD EPYC).", "r²SCAN single points in our DFT code, with a search for lower electronic states (95 atoms): 378 s on 16 vCPUs (AMD EPYC).", "the phases, bands and saddle relaxed again in PBEsol, in our DFT code, with steps from PET-MAD (95 atoms): 1,505 s on 8 vCPUs (AMD EPYC).", "tighter PBEsol relaxations of the phases in our DFT code (95 atoms): 481 s on 8 vCPUs (Intel Xeon).", "PBEsol single points in our DFT code, with a search for lower electronic states (95 atoms): 136 s on 16 vCPUs (AMD EPYC).", "the phases, bands and saddle relaxed again in LDA, in our DFT code, with steps from PET-MAD (95 atoms): 1,988 s on 8 vCPUs (AMD EPYC).", "tighter LDA relaxations of the phases in our DFT code (95 atoms): 143 s on 8 vCPUs (AMD EPYC).", "LDA single points in our DFT code, with a search for lower electronic states (95 atoms): 91 s on 16 vCPUs (AMD EPYC).", "HSE06 single points in our DFT code, with a search for lower electronic states (95 atoms): 82 s on one H200.", "r²SCAN+rVV10 single points in our DFT code, with a search for lower electronic states, 2 runs (95 atoms): 197 to 232 s each on 8 vCPUs (AMD EPYC).", "one phase's search with PET-MAD, and its r²SCAN+rVV10 relaxations in our DFT code, 2 runs (95 atoms): 204 to 259 s each on 16 vCPUs (AMD EPYC).", "r²SCAN+rVV10 single points in our DFT code, with a search for lower electronic states (95 atoms): 87 s on 16 vCPUs (AMD EPYC).", "HSE06 single points in our DFT code, with a search for lower electronic states (95 atoms): 90 s on one H100."]}